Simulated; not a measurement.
{"subject": "Segregation of B as an interstitial to the (112)[1-10] symmetric tilt boundary of CuAl2 (θ phase)", "series": ["Guests as interstitials at the (112)[1-10] symmetric tilt boundary of CuAl2 (θ phase), in which the guest changes", "B as an interstitial at the grain boundaries of CuAl2 (θ phase), in which the boundary changes"], "method": "Plane-wave PAW r²SCAN, at a cutoff of 450 eV, with no spin–orbit coupling, zero-point energy or entropy. The periodic cell has 138 sites and one guest for every 0.83 nm² of the boundary, 9.8 Å from its images. Its size is fixed, and its second boundary, whose atoms are held, is 12.1 Å away. The learned potential PET-MAD proposed forms at the boundary from 66 starts. r²SCAN relaxed 15 of those forms, mostly the likeliest to be lowest. The perfect crystal, in a cell of 96 sites, was searched likewise. Throughout, the perfect crystal included, the guest is an added atom. It may prefer another sort of site, which isn't compared here. A guest beside a vacancy wasn't tried, and a large one may lie lower there. Relaxations ran to 0.015 eV/Å, looser than the program's default, on 6 k-points with a Gaussian smearing of 0.25 eV. Each energy is a single point on 31 k-points, at a smearing of 0.15 eV, with a search for lower electronic states, extrapolated to no smearing. In those the program solves a few k-points and interpolates to the rest, which isn't its default, and the search's trials take a coarser mesh. The other cells' meshes are about as dense. The other methods are such single points on r²SCAN's lowest structures, scaled to their own volume of CuAl2: PBEsol (360 eV, lengths × 1.0011) and RPBE (360 eV, lengths × 1.0199). Neighbours are an element's atoms up to 1.25 times as far as its nearest. A Bader charge is left out where the program warned that the basins are ill-defined. A segregation energy is a form's energy less that of the guest's lowest form in the perfect crystal, so a negative one means that the boundary binds it. Whether the guest would dissolve or precipitate isn't tested.", "known_errors": "In our tests on 6 cases in conducting compounds, twice the area moved the lowest segregation energy by 0.03 eV on average (3% of the mean size, and at most 0.05 eV), and the change in the work of separation by 0.02 eV on average (2% of the mean size, and at most 0.03 eV). Harder searches on other potentials found a form over 0.05 eV lower, in the bulk or at the boundary, in 1 of 20 random cases, and on the faces in 1 of 20. The wider cells were of NiAl, RuAl and TiN, the searches were in those, ZrN and TaN, and neither had a silicide or an antisite. An added guest in a conducting compound has many forms. ", "lab_check": "Too few measurements could be compared to pass or fail our segregation energies in conducting compounds. Against the only one, a loosely measured free energy in NiAl, r²SCAN bound the guest too strongly, by 438% of the measured size.", "clean_boundary": {"method": "r²SCAN", "crystal": "θ phase", "disorientation_deg": 59.03, "energy_J_m2": 0.232, "excess_volume_A": 0.06, "work_of_separation_J_m2": 2.27, "roomiest_hole_radius_A": 2.33, "roomiest_hole_radius_in_the_bulk_A": 1.85, "repeat_in_coincidence_cells": 2, "found_by": "A search of 14,672 trials on interatomic potentials, ranked by the learned PET-MAD, varied the grains' slide, the boundary's number of atoms and its repeat, at the crystal's composition. r²SCAN relaxed the lowest candidates, and this is the lowest of those that ended soundly, or the simplest that ties with it."}, "in_the_perfect_crystal": [{"form": "interstitial", "r²SCAN": {"nearest_site_of_the_clean_cell_A": 1.43, "guest_to_neighbours_A": {"Al": [2.01, 2.11, 2.11, 2.31, 2.38], "Cu": [2.34, 2.34]}, "guest_Voronoi_volume_A3": 10.2, "largest_move_of_the_host_A": 0.59, "guest_Bader_charge_e": -2.77}}, {"form": "interstitial", "r²SCAN": {"nearest_site_of_the_clean_cell_A": 1.49, "guest_to_neighbours_A": {"Al": [2.07, 2.12, 2.12, 2.43, 2.44], "Cu": [2.44, 2.44, 2.44, 2.45]}, "guest_Voronoi_volume_A3": 9.8, "largest_move_of_the_host_A": 0.58, "guest_Bader_charge_e": -2.59, "above_the_lowest_eV": 0.23}}], "at_the_boundary": [{"form": "interstitial, 2.6 Å from the plane", "such_places_per_nm2": 1.21, "r²SCAN": {"nearest_site_of_the_clean_cell_A": 1.56, "guest_to_neighbours_A": {"Al": [2.08, 2.15, 2.16, 2.27, 2.44], "Cu": [2.24, 2.28]}, "guest_Voronoi_volume_A3": 10.4, "largest_move_of_the_host_A": 0.71, "guest_Bader_charge_e": -2.65, "segregation_energy_eV": -0.01}}, {"form": "interstitial, 0.7 Å from the plane", "such_places_per_nm2": 1.21, "r²SCAN": {"nearest_site_of_the_clean_cell_A": 1.78, "guest_to_neighbours_A": {"Cu": [2.07, 2.11], "Al": [2.12, 2.15, 2.23, 2.23, 2.28]}, "guest_Voronoi_volume_A3": 9.6, "largest_move_of_the_host_A": 0.34, "guest_Bader_charge_e": -2.88, "segregation_energy_eV": 0.02}}, {"form": "interstitial, 2.4 Å from the plane", "such_places_per_nm2": 1.21, "r²SCAN": {"nearest_site_of_the_clean_cell_A": 1.7, "guest_to_neighbours_A": {"Al": [2.17, 2.17, 2.19, 2.32, 2.44, 2.48], "Cu": [2.21]}, "guest_Voronoi_volume_A3": 11.2, "largest_move_of_the_host_A": 0.48, "guest_Bader_charge_e": -2.93, "segregation_energy_eV": 0.04}}, {"form": "interstitial, 0.3 Å from the plane", "such_places_per_nm2": 1.21, "r²SCAN": {"nearest_site_of_the_clean_cell_A": 1.65, "guest_to_neighbours_A": {"Cu": [2.01, 2.16], "Al": [2.11, 2.17, 2.2, 2.22, 2.49]}, "guest_Voronoi_volume_A3": 9.9, "largest_move_of_the_host_A": 0.47, "guest_Bader_charge_e": -2.56, "segregation_energy_eV": 0.04}}, {"form": "interstitial, 0.7 Å from the plane", "such_places_per_nm2": 1.21, "r²SCAN": {"nearest_site_of_the_clean_cell_A": 1.63, "guest_to_neighbours_A": {"Cu": [2.08, 2.19], "Al": [2.09, 2.13, 2.17, 2.26, 2.27]}, "guest_Voronoi_volume_A3": 9.6, "largest_move_of_the_host_A": 0.48, "guest_Bader_charge_e": -2.86, "segregation_energy_eV": 0.09}}, {"form": "interstitial, 2.4 Å from the plane", "such_places_per_nm2": 1.21, "r²SCAN": {"nearest_site_of_the_clean_cell_A": 1.57, "guest_to_neighbours_A": {"Al": [2.05, 2.07, 2.24, 2.27, 2.38, 2.38], "Cu": [2.25]}, "guest_Voronoi_volume_A3": 10.1, "largest_move_of_the_host_A": 0.5, "segregation_energy_eV": 0.11}}], "lowest_form": {"segregation_energy_eV": {"r²SCAN": -0.01, "PBEsol": -0.04, "RPBE": 0.04}, "agreement": "In r²SCAN, PBEsol and RPBE the value is within 0.05 eV of zero."}, "cohesion": {"method": "The cell is parted at the weakest cut that was found for the clean boundary (others may be as weak) by 13 Å of vacuum, with a dipole correction, and relaxed. The change in the work of separation is the guest's energy on the faces less that in its lowest form at the boundary (Rice and Wang's measure), so a positive one strengthens it and a negative one embrittles it. This is ideal brittle parting, with no plasticity, and it matters only as far as the guest gathers there. r²SCAN relaxed 5 of the potential's forms on the faces.", "lab_check": "Too few measurements could be compared to pass or fail our changes to cohesion in conducting compounds. r²SCAN had the right sign for 0 of 2 guests that mechanical tests find to strengthen NiAl's boundaries, or for 2 of 2 with the guest left where the cut finds it. No other compound was checked.", "doubts": ["Some of these results are doubtful; see the notes after them."], "with_the_guest_in_its_lowest_form_on_or_just_under_either_face": {"form": "added, 2.5 Å beneath the outermost plane of a face that ends in Al", "r²SCAN": {"guest_to_neighbours_A": {"Cu": [2.08, 2.18, 2.31], "Al": [2.16, 2.17, 2.21, 2.29]}, "guest_Voronoi_volume_A3": 10.4, "largest_move_of_the_host_A": 0.43, "guest_Bader_charge_e": -2.09, "change_in_work_function_eV": -0.03, "segregation_energy_eV": -0.45}, "change_in_work_of_separation_eV_per_guest": {"r²SCAN": -0.45, "PBEsol": -0.41, "RPBE": -0.3}, "at_this_coverage": {"r²SCAN": {"J_m2": -0.09, "percent_of_the_clean_work": -3.8}}, "agreement": "The methods agree on the sign. In r²SCAN, PBEsol and RPBE it lowers the work of separation of the boundary. They span 0.15 eV, or 33% of the largest."}, "with_the_guest_left_where_that_cut_finds_it": "That cut misses the guest, which stays 2.2 Å under a face.", "notes_on_the_results": {"doubts": ["Relaxed again without the guest, the host of the form that the cut leaves ends in another form, 0.13 eV below the clean parted cell in r²SCAN. The guest's energies there count from that host. If it takes that form only once the guest has gone, they're too high by as much.", "A form that counts on the faces moves three or more of the host's atoms by over 0.6 Å in this narrow cell, so its energy may depend on the coverage. ", "So its faces are metastable, and the value of a guest that disturbs them is unsure by up to about 0.7 eV."]}}, "structure": {"about": "The lowest form at the boundary, relaxed in r²SCAN, in Å, from the guest outwards. The boundary is normal to z.", "cell": [[8.487, 4.875, 0.0], [0.0, 9.75, 0.0], [0.0, 0.0, 24.134]], "atoms": "B 0.00 0.00 0.00; Al 0.12 -0.08 2.07; Al 1.44 -0.11 -1.60; Al -1.36 -0.08 -1.67; Cu -1.94 0.96 0.57; Al -0.01 -2.27 -0.05; Cu 1.97 0.96 0.63; Al -0.02 2.44 -0.13; Al -3.03 -1.30 0.32; Al 2.98 -1.38 0.53; Cu 2.13 2.32 -1.48; Cu -2.12 2.33 -1.56; Cu 2.11 -2.59 -1.49; Cu -2.10 -2.57 -1.56; Al -1.39 -2.36 2.53; Al -1.31 2.51 2.44; Al 0.00 2.28 -2.96; Al 0.00 -2.64 -2.92; Al 2.00 2.00 2.91; Al -0.02 -0.09 -4.26; Al 1.97 -2.58 2.80; Cu -2.12 -3.70 0.61; Cu -0.13 1.22 4.19; Al -2.29 -0.02 3.74; Cu 2.12 -1.39 -3.58; Cu -2.12 -1.36 -3.65; Al -4.22 1.05 -0.91; Al 4.23 1.05 -0.88; Al 2.70 3.49 0.65; Al -4.17 0.78 1.79; Al 4.19 0.70 1.86; Al 0.56 -1.18 4.48; Al 2.91 1.08 -3.60; Al -2.92 1.10 -3.65; Cu -3.94 -1.68 2.58; Al -0.08 -4.91 1.48; Al 1.34 4.75 -1.49; Al -1.32 -4.96 -1.56; Cu 2.12 3.50 -3.58; Cu -2.13 3.52 -3.63; Cu -0.10 -3.66 4.17; Al 3.28 -1.05 4.54; Al 0.39 3.68 4.33; Cu 2.08 4.70 2.83; Al 4.24 3.57 -2.22; Al -2.89 -3.79 -3.62; Cu 2.10 -0.17 -5.64; Cu 4.07 1.31 4.25; Al -2.34 2.48 5.04; Al -2.31 -2.40 5.11; Cu -2.15 -0.15 -5.73; Al 1.97 1.19 5.71; Al 1.30 2.22 -5.64; Al -1.36 2.24 -5.70; Cu 2.05 5.98 0.64; Al 1.31 -2.66 -5.64; Al 0.00 4.78 -4.25; Al -1.35 -2.61 -5.71; Al -0.94 0.00 6.43; Al -2.25 -4.87 3.70; Al 4.23 -1.45 -5.02; Al -2.77 -6.13 0.41; Al 3.27 3.73 4.69; Cu -0.16 2.40 6.39; Cu -0.15 -2.50 6.41; Al 1.97 -3.71 5.68; Al -0.04 -0.22 -7.06; Al -3.60 0.05 6.48; Al 4.23 3.42 -5.03; Al 1.97 -1.17 7.10; Al 2.87 5.93 -3.58; Cu 2.11 4.70 -5.66; Al 4.22 1.06 -6.40; Al -4.24 -6.18 -2.17; Cu -2.11 -5.00 -5.68; Cu 4.07 -2.45 6.43; Cu -3.80 -6.59 2.60; Cu 4.10 2.40 6.50; Al -0.92 -4.89 6.39; Cu 2.10 1.00 -7.81; Al 2.71 -1.45 -7.63; Al 1.96 3.72 7.12; Cu -2.29 1.05 -7.92; Al -2.93 -1.52 -7.67; Al 0.01 4.56 -7.08; Cu 4.03 6.13 4.20; Al -2.28 2.34 7.84; Cu -0.14 -1.28 8.48; Al 0.63 1.16 8.48; Al -2.26 -2.54 7.89; Al 2.81 3.33 -7.61; Al -0.09 -2.63 -8.41; Al -3.59 -4.85 6.45; Al -0.11 2.16 -8.60; Cu -2.18 -3.85 -7.90; Cu -0.15 3.59 8.47; Al 3.32 1.18 8.54; Al 0.62 -3.72 8.49; Al -2.26 0.00 9.15; Cu 1.07 -0.57 -9.44; Cu 4.10 -1.25 8.53; Al 4.20 5.98 -6.39; Al -1.36 -0.34 -9.69; Cu 2.11 5.87 -7.82; Al 4.24 0.28 -9.16; Cu 4.10 3.63 8.54; Al 1.99 -1.34 9.91; Al -2.80 -6.29 -7.62; Al 2.10 1.73 -10.14; Cu 1.36 4.21 -9.53; Cu -0.14 -0.08 10.56; Al -2.26 -4.89 9.15; Al 1.99 3.54 9.93; Al 2.01 -3.09 -10.14; Al -0.94 2.29 10.54; Al -0.92 -2.57 10.56; Al 3.32 6.06 8.53; Al -1.16 -5.21 -9.66; Al -2.27 -2.70 -10.51; Al 4.13 4.90 -9.23; Al -2.18 2.29 -10.78; Cu -0.06 1.03 -11.31; Cu 4.12 -0.05 10.62; Al -3.60 2.37 10.61; Al 1.99 1.18 11.23; Al -3.59 -2.51 10.61; Cu -0.14 4.79 10.56; Al 0.63 -1.41 -11.67; Cu -0.06 -3.81 -11.36; Al 1.99 -3.68 11.23; Al 3.47 -1.22 -11.43; Al -2.24 -0.25 11.93; Al 0.59 3.43 -11.68; Cu 4.14 1.20 -11.41; Cu 4.12 4.84 10.61; Cu -4.22 -7.28 -9.25; Al 3.41 3.61 -11.51; Al -2.23 -5.01 11.95; Cu 4.15 6.04 -11.41"}, "run_times": ["relaxations with the learned potential PET-MAD, which propose the guest's sites, 4 runs (96 to 138 atoms): 154 to 494 s each on 16 vCPUs (AMD EPYC, Intel Xeon).", "r²SCAN relaxation, 43 runs (96 to 139 atoms): 84 to 1,429 s each on 8 vCPUs (AMD EPYC, Intel Xeon).", "r²SCAN single point, with a search for lower electronic states, in the DFT code, 3 runs (96 to 97 atoms): 322 to 406 s each on 8 vCPUs (AMD EPYC).", "PBEsol stresses of the perfect crystal, for its lattice, in the DFT code (6 atoms): 51 s on 16 vCPUs (AMD EPYC).", "PBEsol single point, with a search for lower electronic states, in the DFT code, 2 runs (96 to 97 atoms): 158 to 214 s each on 8 vCPUs (AMD EPYC).", "RPBE stresses of the perfect crystal, for its lattice, in the DFT code (6 atoms): 49 s on 16 vCPUs (AMD EPYC).", "RPBE single point, with a search for lower electronic states, in the DFT code, 2 runs (96 to 97 atoms): 138 to 186 s each on 8 vCPUs (AMD EPYC).", "r²SCAN single point, with a search for lower electronic states, in the DFT code, 2 runs (138 to 139 atoms): 32 to 53 s each on one H100.", "r²SCAN single point, with a search for lower electronic states, in the DFT code, 10 runs (138 to 139 atoms): 26 to 51 s each on one H200.", "PBEsol single point, with a search for lower electronic states, in the DFT code, 4 runs (138 to 139 atoms): 14 to 28 s each on one H200.", "PBEsol single point, with a search for lower electronic states, in the DFT code, 2 runs (138 to 139 atoms): 16 to 20 s each on one H100.", "RPBE single point, with a search for lower electronic states, in the DFT code, 4 runs (138 to 139 atoms): 15 to 31 s each on one H200.", "RPBE single point, with a search for lower electronic states, in the DFT code, 2 runs (138 to 139 atoms): 22 to 23 s each on one H100."]}